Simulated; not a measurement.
{"formula": "FeAsP", "space_group": "P2/m", "property": "relaxed structure and formation energy", "method": {"name": "r²SCAN", "program": "dft", "known_error": "On compounds other than oxides and halides in our tests, it missed measured formation enthalpies by 0.06 eV per atom and volumes by 1.6% on average. Its competing phases and elements may have used any of our builds. Put on one zero, their energies agreed within 0.13 meV per atom in nine of ten, but about one magnetic run in fifty ended in another state."}, "notes": ["A learned potential took the relaxation's first steps, and DFT finished it. No distortion of lower symmetry was looked for, except any that an order of spins or orbitals brings, so the crystal may be unstable against one.", "The hull is built from a list of measured and predicted phases of these elements, in the same method. Most of those were relaxed by a learned potential and then loosely by DFT, which in a few left the potential's cell as it was.", "In our tests the cohesive energies of 22 transition metals missed by 0.4 eV per atom on average, and a compound carries its elements' errors in proportion.", "A label such as Fe1 counts that element's sites, in the structure's order.", "r²SCAN puts the magnetic metals Cr, Fe and Co too low in energy beside many of their compounds, so one that has been made can seem unstable, most of all where that element is among its competing phases. In our tests, the formation energies of CoSb, Co₂P, Zr₂Co, HfCo₂, FeGe, FeSi and Cr₃Si lay about 0.1 to 0.2 eV per atom above measured ones, but those of Pt's alloys with Cr or Fe (CrPt₃, FePt, FePt₃ and Fe₃Pt) lay about as far below."], "caution": "Some of these results are doubtful; see the notes after them.", "structure": {"cell": {"a": 5.091, "b": 2.802, "c": 5.808, "beta": 91.38}, "sites": [["Fe", "1a", 0, 0, 0], ["Fe", "1h", 0.5, 0.5, 0.5], ["As", "2m", 0.1786, 0, 0.6386], ["P", "2n", 0.3274, 0.5, 0.1301]], "relaxed_in": "r²SCAN", "before_relaxation": {"source": "a calculated one from the Open Quantum Materials Database", "space_group": "P2/m", "cell": {"a": 5.13, "b": 2.801, "c": 5.812, "beta": 91.58}, "sites": [["Fe", "1a", 0, 0, 0], ["Fe", "1h", 0.5, 0.5, 0.5], ["As", "2m", 0.179, 0, 0.6412], ["P", "2n", 0.3282, 0.5, 0.1317]]}}, "values": {"formation_energy_eV_per_atom": -0.237, "energy_above_hull_meV_per_atom": 62, "cohesive_energy_eV_per_atom": 3.88, "band_gap_eV": 0.45, "gap_is_direct": false, "least_direct_gap_eV": 0.73, "density_g_per_cm3": 6.49, "volume_Å3_per_atom": 13.8, "magnetic_order": "none", "dimensions_of_bonding": 3, "is_polar": false, "nearest_neighbours_Å": {"Fe–P": 2.29, "Fe–As": 2.31}, "neighbours": {"Fe1": "4 P at 2.29 Å, 2 As at 2.31 Å and 2 Fe at 2.80 Å [FeP₄As₂ octahedron, angles 75 to 105°]", "Fe2": "2 P at 2.30 Å, 4 As at 2.31 Å and 2 Fe at 2.80 Å [FeP₂As₄ octahedron, angles 75 to 105°]", "As": "3 Fe at 2.31 Å and 3 As (1 at 2.40 and 2 at 2.80 Å)", "P": "3 Fe (2 at 2.29 and 1 at 2.30 Å) and 1 P at 2.35 Å"}, "lowest_mixture_of_other_formulas": [{"formula": "FeP", "space_group": "Pnma", "share_of_atoms": 0.667, "formation_energy_eV_per_atom": -0.45, "structure_is_from": "the Materials Project"}, {"formula": "As", "share_of_atoms": 0.333}], "energy_above_that_mixture_meV_per_atom": 62}, "notes_on_the_results": {"notes": ["With a gap as narrow as this crystal's, r²SCAN can put the wrong valley lowest, as it does in Ge.", "Through its 2 As and 4 P, Fe1 shares edges with 2 Fe, and corners with 8 Fe (Fe–P/As–Fe 124 to 128°). Through its 4 As and 2 P, Fe2 shares edges with 2 Fe, and corners with 8 Fe (Fe–P/As–Fe 124 to 128°).", "The formation energy is relative to ferromagnetic bcc Fe, black As (not its usual form) and black P (measured enthalpies usually start from red P or else from white P, which lies higher).", "Another structure of this formula, one from Alexandria in space group Pmn2_1, lies 31 meV per atom below the crystal. That structure has a formation energy of −0.268 eV per atom and 13.8 Å³ per atom, and is listed with 6 atoms in its primitive cell. On its own mesh of k-points, that structure's gap is 0.6 eV in r²SCAN (a full calculation, which looks between those k-points, may find it up to 1 eV narrower, or closed).", "No moments survive from a start with parallel spins.", "The band gap is indirect, from the zone-boundary point k = (0.5, 0.5, −0.5) to a point near k = (0, 0.27, 0). The least direct gap lies at a point near k = (0.02, 0.26, −0.24). Here k is in the reciprocal axes of the conventional cell.", "In r²SCAN, a gap as narrow as this crystal's is often half the real one, or less."]}, "run_times": {"relaxation_and_ground_state": ["The learned potential PET-OMat, first guess at the structure, which DFT may not use (6 atoms): 8 s on 4 vCPUs (AMD EPYC).", "r²SCAN single point, 3 runs (6 atoms): from 7 s (448 k-points) to 11 s (480 k-points) on 4 vCPUs (AMD EPYC), summing to 29 s.", "r²SCAN relaxation (6 atoms, 216 k-points, 7 steps): 12 s on 4 vCPUs (AMD EPYC).", "r²SCAN single point with band energies, 3 runs (6 atoms, 252 k-points): from 8 s (bands at 25 k-points) to 14 s (bands at 397 k-points) on 4 vCPUs (AMD EPYC), summing to 31 s.", "Together these used 5.3 vCPU-minutes."]}}